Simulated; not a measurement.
{"formula": "Sr3NiInO6", "space_group": "C2/c", "property": "surface energy and band edges", "of": {"face": "(1 1 0)", "terminations": ["Sr, with O at 0.13 Å beneath it as cut", "O, with SrIn at 0.21 Å beneath it as cut"]}, "method": {"name": "r²SCAN+U (U = 2.4 eV on Ni) on a slab", "program": "dft"}, "notes": ["The cut breaks 22.1 Sr–O (2.48 to 2.70 Å), 4.4 In–O (2.15 to 2.21 Å) and 2.2 Ni–O (1.92 Å) bonds per nm², for the two new faces together.", "The slab's two sides differ, so its energy and stress are their means, and any pair of numbers is in the order of the terminations.", "With a U, the d or f electrons at a face may have several states, and no other was sought.", "The slab is bare and stoichiometric. A learned potential (PET-OMat) chose its cut.", "The remaining notes are on the crystal's structure and ground state.", "In our tests on oxides, the gap in r²SCAN with a U missed measured ones by 0.5 eV on average, and was about as often too wide as too narrow.", "r²SCAN+U can choose the wrong magnetic order, or give one to a crystal that really has none.", "With a U, an order of the d orbitals can distort a crystal far more than it really does."], "caution": "Some of these results are doubtful; see the notes after them.", "values": {"mean_surface_energy_J_per_m2": null, "ionisation_energy_eV": null, "electron_affinity_eV": null}, "structure": {"cell": {"a": 9.063, "b": 9.616, "c": 6.85, "beta": 92.45}, "sites": [["Sr", "4e", 0, 0.1192, 0.25], ["Sr", "8f", 0.1864, 0.4333, 0.3794], ["Ni", "4c", 0.25, 0.25, 0], ["In", "4e", 0, 0.7446, 0.25], ["O", "8f", 0.0696, 0.3469, 0.0452], ["O", "8f", 0.1258, 0.0929, 0.9135], ["O", "8f", 0.2221, 0.3214, 0.7048]], "relaxed_in": "r²SCAN+U (U = 2.4 eV on Ni)", "starting_structure": "a calculated one from the Materials Project", "slab": {"atoms": 264, "thickness_A": 19.8, "surface_cell": {"a": 6.85, "b": 26.43, "gamma": 91.7}}}, "ground_state": {"method": "r²SCAN+U", "program": "dft", "energy_above_hull_meV_per_atom": 0, "magnetic_order": "ferromagnetic", "kind_of_order_is_decided_in_this_method": false}, "notes_on_the_results": {"notes": ["As cut, the slab has an electric field inside, from a polar cut or from charge that passes between its sides, and it wasn't relaxed. Another termination of this face needn't have one. Such a field tilts a slab's levels, and makes its energy depend on its thickness. So its figures are unreliable, and none is given as a value.", "The remaining notes are on the crystal's structure and ground state.", "The crystal's relaxation began in space group R-3c with 22 atoms in the primitive cell, and didn't keep that symmetry.", "The magnetic order is undecided, since the lowest states are too close to rank with confidence.", "The gap depends on the order: in r²SCAN+U and on the same k-points, another state, with opposed spins and no net moment, has a gap that is 0.09 eV wider."], "on_the_method": {"known_error": "None applies, since it gives no value."}}, "run_times": {"this_property": ["The learned potential PET-OMat, first guess at the structure, which DFT may not use (88 atoms): 11 s on 4 vCPUs (AMD EPYC).", "The learned potential PET-OMat, screening and relaxations of candidate slabs, 6 runs: from 8 s (at most 96 atoms) to 8.4 min (at most 200 atoms, 5 faces) on 16 vCPUs, summing to 16 min.", "r²SCAN+U relaxation in a fixed cell, 5 runs (spin-polarised): from 8.2 min (88 atoms, 12 k-points, cell with vacuum, 6 steps) to 22 min (176 atoms, 4 k-points, cell with vacuum, 10 steps) on 16 vCPUs, summing to 60 min.", "r²SCAN+U relaxation in a fixed cell, 3 runs (spin-polarised, cell with vacuum, 6 steps): from 11 min (176 atoms, 12 k-points) to 20 min (264 atoms, 6 k-points) on 32 vCPUs (AMD EPYC), summing to 45 min.", "r²SCAN+U single point, 10 runs (spin-polarised): from 1.8 min (88 atoms, 6 k-points, cell with vacuum) to 20 min (176 atoms, 20 k-points, cell with vacuum) on 16 vCPUs (AMD EPYC), summing to 83 min.", "r²SCAN+U single point, 7 runs (264 atoms, spin-polarised, cell with vacuum): from 19 min (8 k-points) to 98 min (24 k-points) on 32 vCPUs, summing to 6.3 h.", "r²SCAN+U single point with band energies, 2 runs (spin-polarised): 15 s (22 atoms, 75 k-points, bands at 1 k-point) and 30 min (176 atoms, 20 k-points, bands at 17 k-points, cell with vacuum) on 16 vCPUs (AMD EPYC).", "r²SCAN+U single point with band energies (22 atoms, 30 k-points, bands at 1 k-point, spin-polarised): 28 s on 4 vCPUs (AMD EPYC).", "r²SCAN+U single point with band energies (264 atoms, 8 k-points, bands at 10 k-points, spin-polarised, cell with vacuum): 25 min on 32 vCPUs (AMD EPYC).", "HSE06 single point with band energies (22 atoms, 30 k-points, bands at 2 k-points, spin-polarised): 64 s on 16 vCPUs (AMD EPYC).", "HSE06 single point, unfinished (88 atoms, 6 k-points, spin-polarised, cell with vacuum): 20 h on 32 vCPUs (AMD EPYC).", "Together these used 930 vCPU-hours.", "These runs were for 6 cuts of its faces together."]}}